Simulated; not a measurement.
{"formula": "PaRh2Pt", "space_group": "P4/mmm", "property": "relaxed structure and formation energy", "method": {"name": "r²SCAN", "program": "dft", "known_error": "On compounds of Pa to Cm in our tests, with or without rVV10, it missed over 50 measured formation enthalpies by 0.07 to 0.08 eV per atom and 147 volumes by 2.2% on average. Its competing phases and elements may have used any of our builds. Put on one zero, their energies agreed within 0.13 meV per atom in nine of ten, but about one magnetic run in fifty ended in another state."}, "notes": ["A learned potential took the relaxation's first steps, and DFT finished it. No distortion of lower symmetry was looked for, except any that an order of spins or orbitals brings, so the crystal may be unstable against one.", "The values with spin–orbit coupling rest on a further run, with no atom moved. All the others leave it out. With Pa to Cm we haven't tested the coupling's effect on the formation energy against measurement, and it can differ much between functionals and between programs.", "The hull is built from a list of measured and predicted phases of these elements, in the same method. Most of those were relaxed by a learned potential and then loosely by DFT, which in a few left the potential's cell as it was.", "In our tests the cohesive energies of 22 transition metals missed by 0.4 eV per atom on average, and a compound carries its elements' errors in proportion.", "In our tests the cohesive energies of Th to Cm missed by up to 1 eV per atom.", "The states at the Fermi level are averaged over about 0.1 eV.", "Our list of phases has no other structure of this formula, so none was compared.", "Few compounds of Pa have been made, so a missing competing phase is likelier than usual.", "Protactinium has no stable isotope, so this crystal is radioactive.", "DFT can miss strong correlation in the 5f bands of protactinium, so the real states at the Fermi level may be quite different."], "structure": {"cell": {"a": 4.126, "c": 3.94}, "sites": [["Pa", "1a", 0, 0, 0], ["Rh", "2e", 0, 0.5, 0.5], ["Pt", "1c", 0.5, 0.5, 0]], "relaxed_in": "r²SCAN", "before_relaxation": {"source": "a calculated one from the Open Quantum Materials Database", "space_group": "P4/mmm", "cell": {"a": 4.156, "c": 3.972}, "sites": [["Pa", "1a", 0, 0, 0], ["Rh", "2e", 0, 0.5, 0.5], ["Pt", "1c", 0.5, 0.5, 0]]}}, "values": {"formation_energy_eV_per_atom": -1.039, "energy_above_hull_meV_per_atom": 0, "cohesive_energy_eV_per_atom": 6.77, "band_gap_eV": 0.0, "states_at_fermi_level_per_eV_per_atom": 0.8, "unenhanced_sommerfeld_coefficient_mJ_per_K2_per_mol_of_atoms": 1.88, "density_g_per_cm3": 15.65, "volume_Å3_per_atom": 16.77, "magnetic_order": "none", "formation_energy_with_spin_orbit_eV_per_atom": -1.062, "band_gap_with_spin_orbit_eV": 0.0, "states_at_fermi_level_with_spin_orbit_per_eV_per_atom": 0.81, "dimensions_of_bonding": 3, "is_polar": false, "nearest_neighbours_Å": {"Pa–Rh": 2.85, "Rh–Pt": 2.85}, "neighbours": {"Pa": "8 Rh at 2.85 Å and 4 Pt at 2.92 Å [cuboctahedron]", "Rh": "4 Pa at 2.85 Å, 4 Pt at 2.85 Å and 4 Rh at 2.92 Å [cuboctahedron]", "Pt": "8 Rh at 2.85 Å and 4 Pa at 2.92 Å [cuboctahedron]"}, "shortest_distances_of_other_pairs_Å": {"Pa–Pa": 3.94, "Pt–Pt": 3.94}, "lowest_mixture_of_other_formulas": [{"formula": "Pa2Rh5Pt", "space_group": "Pbam", "share_of_atoms": 0.5, "formation_energy_eV_per_atom": -0.983, "structure_is_from": "Alexandria"}, {"formula": "Pa2Rh3Pt3", "space_group": "Pmmm", "share_of_atoms": 0.5, "formation_energy_eV_per_atom": -1.077, "structure_is_from": "Alexandria"}], "energy_above_that_mixture_meV_per_atom": -9}, "notes_on_the_results": {"notes": ["The formation energy is relative to tetragonal Pa, fcc Rh and fcc Pt.", "The relaxed crystal is itself among the listed phases, one from OQMD.", "No lower state came from starting with parallel or opposed spins."]}, "run_times": {"relaxation_and_ground_state": ["The learned potential PET-MAD, first guess at the structure, which DFT may not use (4 atoms): 10 s on 4 vCPUs (AMD EPYC).", "r²SCAN single point, 10 runs: from 6 s (4 atoms, 128 k-points, spin-polarised) to 25 s (8 atoms, 6×6×6 k-mesh, spin-polarised, light settings) on 4 vCPUs (Intel Xeon), summing to 2.4 min.", "r²SCAN relaxation (4 atoms, 588 k-points, 4 steps): 11 s on 4 vCPUs (Intel Xeon).", "r²SCAN relaxation (4 atoms, 3,168 k-points, 5 steps): 6 s on 16 vCPUs (AMD EPYC).", "r²SCAN single point with band energies (4 atoms, 640 k-points, bands at 291 k-points): 12 s on 4 vCPUs (Intel Xeon).", "r²SCAN single point with density of states (4 atoms, 2,000 k-points): 28 s on 4 vCPUs (Intel Xeon).", "r²SCAN+SOC single point with density of states (4 atoms, 2,000 k-points): 24 s on 16 vCPUs (Intel Xeon).", "Together these used 22 vCPU-minutes."]}}